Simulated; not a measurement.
{"material": "rutile TiO₂ with 1 Ga for Ti and 1 P for Ti in 16 formula units, in the lowest arrangement found, stress-free", "wanted": "its permittivity, soft modes and gap, as a capacitor's dielectric", "series": ["rutile TiO₂ with 1 M for Ti and 1 P for Ti in 16 formula units, in the lowest arrangement found, stress-free: M changes", "rutile TiO₂ with 1 Ga for Ti in 16 formula units, made neutral, in the lowest arrangement found, stress-free: what makes it neutral changes", "rutile TiO₂ with 1 Ga for Ti and 1 M for Ti in 16 formula units, in the lowest arrangement found, stress-free: M changes", "rutile TiO₂ with n times 1 Ga for Ti and 1 P for Ti, in the lowest arrangement found, stress-free: the share changes"], "method": "Plane-wave PAW DFT in VASP 6.6.1 (a patched build, r10), at 0 K and without spin, in a neutral periodic cell, Ti₁₄GaPO₃₂. It has a cutoff of 600 eV, mostly the GW potentials, a correction for Pulay stress, and 8 k-points, moved a quarter of a step off Γ. The learned potential PET-MAD relaxed all 6 distinct arrangements of the added and missing atoms. It then searched for distortions from 190 shaken starts, and PBEsol relaxed its lowest 3 minima and went on from the lowest. The arrangements had two searches, of which the second and longer favoured symmetric ones, and replaced the first only if PBEsol put it 3 meV per formula unit lower. Each functional relaxed the atoms and the lattice itself, and went on downhill wherever a vibration at Γ was unstable, alone or with a strain, whose stiffness was taken from the learned potential. So only distortions with this cell's period were tried. Force constants are by central differences: along all 141 directions in PBEsol, and along the soft and polar ones (22 in r²SCAN+rVV10 and 25 in the LDA) in the others, with PBEsol's between the rest. Optical permittivities and Born charges are by perturbation theory, which VASP doesn't have for meta-GGAs. So each permittivity that is labelled r²SCAN+rVV10 has that functional's structure and forces, but PBEsol's optical part and Born charges on that structure. For fields of 1 MV/cm, the atoms are relaxed at fixed strain under the field's forces on their zero-field Born charges, with the symmetry that the field leaves. Gaps are on a finer mesh through Γ. A hybrid's is for the r²SCAN+rVV10 structure, as PBEsol's gap there plus the hybrid's change from it on a coarse mesh. The dielectric-dependent hybrid is PBE0 with its share of exact exchange set to 1 over PBEsol's mean optical permittivity there. In r²SCAN+rVV10 the force on an atom of Ga has a numerical ripple as it crosses the real-space grid. That was measured by sliding the whole crystal rigidly, at one k-point, and taken off the force constants, though some of it remains in the structure and in the values in a field. ", "definitions": "Permittivities are relative and at fixed strain, for one domain with classical ions at 0 K, and have no part from moving walls, hopping defects or carriers. a, b and c are the conventional axes of the ideal rutile structure, as this cell deforms them. Where it shears them, values along a, b and c are along the three perpendicular directions that lie nearest to them. A mean is a third of the trace. A numerical range is for every force constant being 0.1 eV/Å² stiffer or softer, and a permittivity is given as over a value where a direction that carries a dipole is too flat to resolve. The permittivity between two fields is the change in electric displacement over the change in field, each applied to the relaxed cell. An axis's soft mode is the lowest transverse vibration that gives at least a tenth of the ions' permittivity along it, or else the one that gives most. Where several give about a tenth, a slight change in the forces can change which that is. A negative frequency is an imaginary one. A polar distortion is one that allows a polarisation which the ions on their ideal sites wouldn't, and may be only a dopant's off-centring. Shifts are from the nearest ideal sites, less the anions' mean shift. Their polarisation has no part from the electrons, and includes that of the atoms that move around a dopant or vacancy, which isn't ferroelectricity. Space groups hold within 0.012 Å, and coordinations are Hoppe's effective ones. A cell's framework is the bonds of the cations on Ti's sites, up to 1.3 times each one's mean length. The cell counts as its phase while it keeps most of the ideal framework's bonds, gains few others, and keeps roughly its shape, so it may be tilted, distorted, or rebuilt around a dopant.", "known_errors": ["Against measurements, where the first method is judged by marks that were set beforehand. In these checks alone, a cell with any polar distortion counts as having a 1/ε of 0, since none of the measured crystals is ferroelectric.", "1/ε of rutile, anatase, SnO₂ and GeO₂ at room temperature, in r²SCAN+rVV10, PBEsol and the LDA: 7 values are off by a mean 27%, 31% and 21%, or with signs −23%, −31% and −19% (mark 20%). That misses.", "1/ε of rutile, titanates and BaZrO₃ under 50 K, in r²SCAN+rVV10, PBEsol and the LDA: 6 values are off by a mean 32%, 49% and 31%, or with signs −27%, −49% and −2.7% (mark 20%). That misses.", "1/ε between undoped oxides or their axes, in r²SCAN+rVV10, PBEsol and the LDA: 20 changes are off by 23%, 24% and 26% of their mean size (mark 50%); the sign is right in 20, 20 and 20 of 20 (mark 80%). That passes. Scored again afterwards, with each polar cell's own permittivity: 20 changes are off by 24%, 26% and 26% of their mean size; the sign is right in 20, 19 and 20 of 20.", "1/ε with doping or alloying, in rutile, perovskites and MgO, where Al in rutile has only a sign, in r²SCAN+rVV10, PBEsol and the LDA: 7 changes are off by 132%, 122% and 136% of their mean size (mark 50%); the sign is right in 8, 5 and 7 of 10 (mark 80%). That misses. Scored again afterwards, with each polar cell's own permittivity: 7 changes are off by 62%, 72% and 63% of their mean size; the sign is right in 8, 6 and 7 of 10.", "SrTiO₃'s permittivity between ±1 MV/cm at room temperature, from a fit that is probably extrapolated, and which of two directions in rutile a field lowers more, in r²SCAN+rVV10, PBEsol and the LDA: 1 value is off by 39%, 54% and 17%, or with signs 39%, 54% and 17% (mark 30%); the sign is right in 1, 1 and 1 of 1 (mark 100%). That misses.", "Undoped oxides' soft modes at room temperature, in r²SCAN+rVV10, PBEsol and the LDA: 11 values are off by a mean 17%, 27% and 15%, or with signs −14%, −27% and −9% (mark 15%). That misses.", "Undoped oxides' lattice constants at room temperature, in r²SCAN+rVV10, PBEsol and the LDA: 12 values are off by a mean 0.2%, 0.3% and 1.2%, or with signs −0.2%, −0.3% and −1.2% (mark 0.5%). That passes.", "Undoped oxides' optical permittivity, which for the first method is PBEsol's on its structure, in r²SCAN+rVV10, PBEsol and the LDA: 7 values are off by a mean 15%, 16% and 15%, or with signs 15%, 16% and 15% (mark 10%). That misses.", "Undoped oxides' gaps, mostly optical ones, in HSE06, the dielectric-dependent hybrid, r²SCAN+rVV10, PBEsol and the LDA: 18 values are off by a mean 8%, 6%, 29%, 42% and 40%, or with signs −2.6%, 3.0%, −29%, −42% and −40% (mark 10%); 11 changes are off by 38%, 20%, 38%, 48% and 43% of their mean size (mark 50%); the sign is right in 10, 11, 10, 9 and 10 of 11 (mark 80%). That passes.", "Undoped rutile TiO₂ is much too soft here. Its permittivity in r²SCAN+rVV10 is about 270 along a and 440 along c, against a measured 90 and 167 at room temperature, and 115 and 251 at 4 K (Samara and Peercy). So it probably turns polar too readily with strain or dopants. In PBEsol even the stress-free crystal distorts, by its vibration at (½, ½, ¼), which the real one doesn't.", "A ferroelectric cell's permittivity is that of one frozen domain. So a dopant or strain that makes it more polar can lower it here, and yet raise it at room temperature, by bringing the Curie point nearer. No such permittivity has a check against measurements.", "A finer k-mesh moved a soft mode's force constant by up to 0.1 eV/Å² in rutile, anatase and SrTiO₃, which is about 3% of a permittivity of 100, and 30% of one of 1,000. Equivalent axes can differ by as much. Four cases were repeated whole on finer meshes, which moved their gaps by under 1%.", "In the first 63 repeats in Quantum ESPRESSO, with other potentials, PBEsol's 1/ε differed by a median 3%. Soft crystals differed more: KTaO₃'s permittivity was about 330 here and 2,500 there, and BaO's 109 and 75.", "A doped cell is one arrangement, and not an average over them. So the arrangement, and the cell's shape, can decide the sign of a change, and of a trend with the share.", "The learned potential slightly favours polar forms. Of the first 135 cells that were searched again from another seed, two ended lower, by 1 and 4 meV per formula unit. "], "doubts": ["Some of these results are doubtful; see the notes after them."], "static_permittivity_along_a_b_c": {"r²SCAN+rVV10": [130, 130, 173], "PBEsol": [134, 131, 167], "LDA": [109, 104, 156]}, "mean_static_permittivity": {"r²SCAN+rVV10": 144, "PBEsol": 144, "LDA": 123}, "principal_static_permittivities": {"r²SCAN+rVV10": [124, 129, 181], "PBEsol": [104, 157, 172], "LDA": [101, 107, 161]}, "optical_permittivity_along_a_b_c": {"PBEsol on the r²SCAN+rVV10 structure": [6.45, 6.39, 7.69], "PBEsol": [6.36, 6.3, 7.61], "LDA": [6.54, 6.49, 7.8]}, "along c (the most polarisable axis in PBEsol)": {"static_permittivity's_numerical_range": {"r²SCAN+rVV10": [161, 187], "PBEsol": [157, 179], "LDA": [148, 166]}, "permittivity_between_fields_of_±1_MV_per_cm": {"r²SCAN+rVV10": 149, "PBEsol": 191, "LDA": 135}, "polarisation_gained_in_each_field_uC_per_cm2": {"r²SCAN+rVV10": [14.6, 11.54], "PBEsol": [21.07, 12.66], "LDA": [11.72, 12.02]}, "energy_stored_in_each_field_J_per_cm3": {"r²SCAN+rVV10": [6.43, 5.4], "PBEsol": [7.77, 6.18], "LDA": [5.42, 5.66]}}, "soft_mode_along_a_b_c_per_cm": {"r²SCAN+rVV10": [74, 69, 69], "PBEsol": [66, 66, 76], "LDA": [79, 76, 76]}, "its_share_of_the_ions'_permittivity": {"r²SCAN+rVV10": [0.25, 0.24, 0.3], "PBEsol": [0.31, 0.31, 0.29], "LDA": [0.2, 0.19, 0.21]}, "the_cell's_lowest_and_highest_optical_vibration_per_cm": {"PBEsol": [66, 1005]}, "gap_eV": {"r²SCAN+rVV10": 2.37, "PBEsol": 2.04, "LDA": 1.96, "HSE06": 3.56, "dielectric-dependent hybrid": 3.33}, "dielectric-dependent_hybrid's_share_of_exact_exchange": 0.146, "space_group": {"r²SCAN+rVV10": "P1, with a polar distortion", "PBEsol": "P1, with a polar distortion", "LDA": "P1, with a polar distortion"}, "a_b_c_A": {"r²SCAN+rVV10": [4.624, 4.612, 2.939], "PBEsol": [4.638, 4.627, 2.93], "LDA": [4.579, 4.571, 2.911]}, "angles_deg": {"r²SCAN+rVV10": [89.5, 90.8, 90.3], "PBEsol": [89.5, 90.8, 90.4], "LDA": [89.5, 90.8, 90.1]}, "volume_per_formula_unit_A3": {"r²SCAN+rVV10": 31.33, "PBEsol": 31.43, "LDA": 30.45}, "mean_polar_shift_of_Ti_along_a_b_c_A": {"r²SCAN+rVV10": [-0.014, -0.011, 0.02], "PBEsol": [-0.004, -0.021, 0.016], "LDA": [-0.021, -0.001, 0.025]}, "polarisation_of_the_ions'_shifts_by_formal_charges_uC_per_cm2": {"r²SCAN+rVV10": 14.6, "PBEsol": 13.4, "LDA": 15.6}, "what_explains_them_in_r²SCAN+rVV10": {"by_element": {"Ti": {"mean_bond_A": 1.94, "shortest_bond_A": 1.733, "coordination": 5.6, "largest_shift_A": 0.24, "mean_PBEsol_born_charge_along_a_b_c_e": [5.81, 5.73, 7.18]}, "P": {"mean_bond_A": 1.557, "shortest_bond_A": 1.552, "coordination": 4.0, "largest_shift_A": 0.62, "mean_PBEsol_born_charge_along_a_b_c_e": [4.05, 4.29, 4.64]}, "Ga": {"mean_bond_A": 1.98, "shortest_bond_A": 1.933, "coordination": 5.8, "largest_shift_A": 0.05, "mean_PBEsol_born_charge_along_a_b_c_e": [3.83, 3.78, 3.97]}, "O": {"largest_shift_A": 0.54, "mean_PBEsol_born_charge_along_a_b_c_e": [-2.79, -2.76, -3.41]}}, "framework's_bonds": {"ideal": 96, "lost": 3, "new": 0}, "valence_edge": {"over_the_mean_potential_at_the_oxygen_cores_eV": 122.77, "elements'_shares": {"O": 0.97}}, "conduction_edge": {"over_the_mean_potential_at_the_oxygen_cores_eV": 125.14, "elements'_shares": {"Ti": 0.95, "O": 0.05}}}, "changes": {"from": "rutile TiO₂, stress-free", "1000 over the mean static permittivity": {"r²SCAN+rVV10": 3.8, "PBEsol": 4.8, "LDA": 4.0, "methods_agree_on_the_sign": "yes"}, "the permittivity between fields of ±1 MV/cm along the most polarisable axis": {"r²SCAN+rVV10": -155.0, "PBEsol": -224.0, "LDA": -137.0, "methods_agree_on_the_sign": "yes"}, "the gap, in eV": {"r²SCAN+rVV10": 0.16, "PBEsol": 0.17, "LDA": 0.12, "HSE06": 0.16, "dielectric-dependent hybrid": 0.33, "methods_agree_on_the_sign": "yes"}}, "r²SCAN+rVV10_structure": {"cell_A": [[4.572, 4.625, 5.864], [4.654, 4.577, -5.891], [-4.593, 4.598, -5.827]], "fractional_positions": {"Ti": "0.1154 0.3859 0.9811; 0.9923 0.0036 0.9932; 0.3921 0.1102 0.0348; 0.1255 0.8599 0.4945; 0.0015 0.4925 0.4789; 0.3828 0.6265 0.4964; 0.6202 0.3821 0.4975; 0.8597 0.1263 0.4963; 0.2485 0.7529 0.0002; 0.6329 0.8675 0.0181; 0.4977 0.5104 0.9937; 0.8702 0.6307 0.9873; 0.7473 0.2520 0.0003; 0.7650 0.7433 0.5149", "P": "0.2605 0.1702 0.5422", "Ga": "0.5010 0.9983 0.5064", "O": "0.1094 0.0873 0.5120; 0.2321 0.2700 0.6416; 0.4585 0.0208 0.7021; 0.9934 0.5083 0.2702; 0.0974 0.5990 0.9981; 0.2664 0.2321 0.3478; 0.1539 0.1555 0.0013; 0.3475 0.3465 0.0035; 0.5968 0.0991 0.0010; 0.0280 0.9716 0.8048; 0.2750 0.7202 0.8050; 0.1589 0.6437 0.5062; 0.3428 0.8536 0.4967; 0.5305 0.4725 0.8065; 0.2190 0.7802 0.1943; 0.4175 0.4158 0.5005; 0.6051 0.6063 0.4980; 0.7812 0.2268 0.8054; 0.4754 0.5311 0.1948; 0.6501 0.1544 0.5008; 0.8603 0.3408 0.5061; 0.7251 0.2785 0.1982; 0.9707 0.0262 0.1962; 0.7226 0.7817 0.6917; 0.9773 0.5277 0.6970; 0.5293 0.9758 0.3079; 0.4013 0.9041 0.0044; 0.7813 0.7222 0.3061; 0.6421 0.6619 0.9882; 0.8342 0.8632 0.9829; 0.9009 0.4057 0.9963; 0.9033 0.9051 0.4985"}}, "notes_on_the_results": {"doubts": ["In PBEsol a field of 1 MV/cm seems to switch the cell to another polarisation or form, which may even lie slightly lower, so the permittivity between the fields includes that jump, and may not be reversible.", "In r²SCAN+rVV10, PBEsol and the LDA the cell is polar, so its permittivity may be a frozen ferroelectric's, and far from that at room temperature."]}, "run_times": ["a search with the learned potential PET-MAD, 3 runs (48 atoms): 137 to 328 s each on 16 vCPUs (AMD EPYC, Intel Xeon).", "a search with the learned potential PET-MAD, 3 runs (48 atoms): 225 to 339 s each on 32 vCPUs (AMD EPYC, Intel Xeon).", "PBEsol relaxation in VASP, 18 runs (48 atoms): 110 to 1,243 s each on 32 vCPUs (AMD EPYC, Intel Xeon).", "PBEsol forces on displaced atoms in VASP, 35 runs (48 atoms): 1,132 to 2,769 s each on 32 vCPUs (AMD EPYC, Intel Xeon).", "r²SCAN+rVV10 relaxation in VASP, 5 runs (48 atoms): 642 to 2,860 s each on 32 vCPUs (AMD EPYC, Intel Xeon).", "PBEsol permittivity and Born charges by perturbation theory in VASP, 3 runs (48 atoms): 2,308 to 4,049 s each on 32 vCPUs (AMD EPYC, Intel Xeon).", "r²SCAN+rVV10 forces on displaced atoms in VASP, 19 runs (48 atoms): 777 to 1,972 s each on 32 vCPUs (AMD EPYC, Intel Xeon).", "r²SCAN+rVV10 forces on a crystal that slides across the grid in VASP, 4 runs (48 atoms): 1,870 to 3,413 s each on 16 vCPUs (AMD EPYC, Intel Xeon).", "r²SCAN+rVV10 relaxation under constant forces in VASP, 5 runs (48 atoms): 1,003 to 2,943 s each on 32 vCPUs (AMD EPYC, Intel Xeon).", "r²SCAN+rVV10 levels on a fine mesh in VASP (48 atoms): 1,447 s on 32 vCPUs (AMD EPYC).", "PBEsol relaxation under constant forces in VASP, 3 runs (48 atoms): 728 to 1,312 s each on 32 vCPUs (AMD EPYC).", "PBEsol levels on a fine mesh in VASP, 4 runs (48 atoms): 888 to 1,061 s each on 32 vCPUs (AMD EPYC).", "LDA relaxation in VASP, 3 runs (48 atoms): 188 to 645 s each on 32 vCPUs (AMD EPYC, Intel Xeon).", "LDA forces on displaced atoms in VASP, 10 runs (48 atoms): 241 to 2,048 s each on 32 vCPUs (AMD EPYC, Intel Xeon).", "LDA permittivity and Born charges by perturbation theory in VASP (48 atoms): 2,708 s on 32 vCPUs (AMD EPYC).", "LDA relaxation under constant forces in VASP, 2 runs (48 atoms): 696 to 1,004 s each on 32 vCPUs (AMD EPYC).", "LDA levels on a fine mesh in VASP (48 atoms): 861 s on 32 vCPUs (AMD EPYC).", "HSE06 single point in VASP, 3 runs (48 atoms): 1,320 to 2,343 s each on 32 vCPUs (AMD EPYC, Intel Xeon).", "dielectric-dependent hybrid single point in VASP (48 atoms): 1,219 s on 32 vCPUs (AMD EPYC)."]}